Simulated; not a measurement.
{"formula": "CsAg2LaCl6", "space_group": "C2/c", "property": "electric field gradients and quadrupole couplings", "method": {"name": "r²SCAN+rVV10", "program": "dft", "known_error": "In our tests on 74 crystals, 83 quadrupole couplings of various elements lay typically 10% from the measured ones, and within 25% four times in five, though small ones can be far off."}, "notes": ["The gradients are for atoms at rest. Vzz is the tensor's principal value of largest size. A coupling is the size of eQVzz/h, for the isotope's tabulated quadrupole moment Q (Stone, IAEA, INDC(NDS)-0833, 2021). A site's number counts its element's sites in the structure's order.", "The remaining notes are on the crystal's structure and ground state.", "r²SCAN+rVV10 puts Cu's and Ag's filled d levels too high, so such a compound's gap is typically 1 to 2 eV too narrow, and can close."], "caution": "Some of these results are doubtful; see the notes after them.", "structure": {"cell": {"a": 11.186, "b": 14.449, "c": 7.933, "beta": 99.32}, "sites": [["Cs", "4e", 0, 0.0783, 0.25], ["Ag", "8f", 0.1939, 0.4317, 0.0705], ["La", "4e", 0, 0.7294, 0.25], ["Cl", "8f", 0.0956, 0.2718, 0.0901], ["Cl", "8f", 0.1415, 0.1244, 0.6636], ["Cl", "8f", 0.1716, 0.4192, 0.7374]], "relaxed_in": "r²SCAN+rVV10", "starting_structure": "a calculated one from the Alexandria database"}, "values": {"sites": {"Cs": {"Vzz_1e21_V_per_m2": -5.81, "asymmetry": 0.63, "isotope": "133Cs", "quadrupole_coupling_size_MHz": 0.482, "highest_NQR_line_MHz": 0.099}, "Ag": {"Vzz_1e21_V_per_m2": 9.03, "asymmetry": 0.38}, "La": {"Vzz_1e21_V_per_m2": 9.32, "asymmetry": 0.94, "isotope": "139La", "quadrupole_coupling_size_MHz": 46.4, "highest_NQR_line_MHz": 9.01}, "Cl1": {"Vzz_1e21_V_per_m2": 5.3, "asymmetry": 0.46, "Vzz_axis": "towards a neighbouring Ag", "isotope": "35Cl", "quadrupole_coupling_size_MHz": 10.5, "highest_NQR_line_MHz": 5.42}, "Cl2": {"Vzz_1e21_V_per_m2": -4.3, "asymmetry": 0.93, "Vzz_axis": "at 84° to its shortest bond (to Ag)", "isotope": "35Cl", "quadrupole_coupling_size_MHz": 8.49, "highest_NQR_line_MHz": 4.82}, "Cl3": {"Vzz_1e21_V_per_m2": 6.58, "asymmetry": 0.96, "Vzz_axis": "at 25° to its shortest bond (to Ag)", "isotope": "35Cl", "quadrupole_coupling_size_MHz": 13.0, "highest_NQR_line_MHz": 7.43}}}, "ground_state": {"method": "r²SCAN+rVV10", "program": "dft", "energy_above_hull_meV_per_atom": 131, "magnetic_order": "none"}, "notes_on_the_results": {"notes": ["By Löwdin's projections, Cl1's p orbital along the axis of Vzz holds 1.79 electrons, and the two across it 1.84 each on average; Cl2's p orbital along the axis of Vzz holds 1.87 electrons, and the two across it 1.81 each on average; Cl3's p orbital along the axis of Vzz holds 1.79 electrons, and the two across it 1.87 each on average. These counts move charge from anions to cations, so they compare only between sites with like neighbours, and to about 0.03 electron. In our tests an imbalance of under 0.2 electron followed the gradient poorly.", "Where the asymmetry is near 1, Vzz's sign and axis say little.", "The remaining notes are on the crystal's structure and ground state.", "The crystal's relaxation moved far from the starting structure."]}, "run_times": {"this_property": ["r²SCAN+rVV10 single point with electric field gradients (20 atoms, 75 k-points): 33 s on 16 vCPUs (Intel Xeon).", "r²SCAN+rVV10 single point (20 atoms, 75 k-points): 32 s on 16 vCPUs (Intel Xeon).", "Together these used 17 vCPU-minutes."]}}